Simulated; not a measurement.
{"reaction": "[BMeCl2]2 → 2 BMeCl2", "what": "Splitting the dimer of dichloro(methyl)borane, in the gas", "ligands": {"Me": "methyl"}, "about": "Each species is calculated as one uncharged molecule in vacuum, in its lowest form found, whatever its form in a real solid, liquid or vapour. Molecules are chosen to fill series, and some have never been made.", "series": ["Splitting the dimer of MMeCl2, in the gas", "Splitting the dimer of BCl2Z, in the gas"], "method": {"program": "The DFT code, in Gaussian basis sets, with all electrons and scalar relativity (X2C).", "structures": "Shapes, conformers and spins were searched with the learned potential OrbMol-v2. The lowest few of each spin were then relaxed in PBE0-D3(BJ), which also gave the harmonic vibrations. That used x2c-TZVPPall on C and H, and the energies' basis on other atoms.", "energies": "Single points on those structures, each with a search for lower electronic states, in x2c-TZVPPall (quadruple zeta from K on) with added diffuse functions, and with no counterpoise correction. Open shells are unrestricted, and so is a singlet where that lowers it. Each species has the spin that is lowest in ωB97M-V, which is the main method. ωB97M(2) is a double hybrid.", "CCSD(T)": "On restricted Hartree–Fock orbitals, in x2c-TZVPPall, plus MP2's change on going to x2c-QZVPPall with added diffuse functions. Hf to Hg instead have cc-pwCVTZ-PP and cc-pwCVQZ-PP, with core potentials. The valence is correlated, with any shells just under it, and the rest is frozen. It isn't extrapolated to a complete basis.", "thermal_terms": "An ideal gas at 1 bar, of rigid rotors with PBE0-D3(BJ)'s unscaled harmonic vibrations. The entropy of modes under about 100 cm⁻¹ is damped by Grimme's formula. Only one conformer counts, so entropies and free energies of floppy molecules are rough. All the methods share these terms, and the spin–orbit shift.", "charges_and_bond_orders": "Intrinsic charges and spin populations come from the DFT code's own form of intrinsic atomic orbitals, and bond orders are Wiberg–Mayer indices in similar orbitals.", "spin_orbit_coupling": "Only degenerate radicals' first-order lowering is counted, from their PBE0 orbitals, or for a free atom from the DFT code's built-in PBE atom."}, "check_against_measurements": "This reaction counts as unchecked, as the check had too few cases like it. On 20 measured enthalpies of splitting dimers (halides of Li, Na, K, Al, Ga, In, Sn and Fe, and Al2Me6), ωB97M-V is off by a mean of 5 kJ/mol (3.1%), and passes the marks that were set beforehand.", "check_of_the_search": "Of 139 random reactions that were searched again, with 2.5 times the effort and other random starts, 0 of 263 species and 2 of 32 saddles came out over 4 kJ/mol lower. The largest fall in a barrier was 41 kJ/mol (13%). The reaction enthalpies moved by a mean of 0.1 kJ/mol (0.04%). That leaves out 1 whose repeat hadn't ended.", "products_less_reactants": {"enthalpy_at_298_K_kJ_per_mol": {"ωB97M-V": 12.4, "PBE0-D3(BJ)": 11.1, "r²SCAN-D4": 10.7, "ωB97M(2)": 10.5, "CCSD(T)": 11.0}, "agreement": "The 5 values agree on its sign. They span 2 kJ/mol, or 15% of ωB97M-V's.", "its_parts_kJ_per_mol": {"ωB97M-V electronic energy": 17.3, "spin–orbit shift": 0.0, "PBE0-D3(BJ) zero-point energy": -1.8, "heating to 298 K": -3.2}, "PBE0-D3(BJ)_entropy_at_298_K_J_per_mol_K": 139, "ωB97M-V_Gibbs_energy_at_1_bar_kJ_per_mol": {"298 K": -29, "500 K": -62, "700 K": -95}, "D3(BJ)_dispersion's_part_of_PBE0's_value_kJ_per_mol": 13.4}, "ceilings_on_the_rate": {"method": "A rough ceiling, as no path was searched: the equilibrium constant, times the rate at which the two products would rejoin if every collision of hard spheres 5 Å across did so, and at most kT/h. A barrier to rejoining, a change of spin or the need to line up makes the real rate lower, perhaps by powers of ten. It's the forward rate alone, in the high-pressure limit, so a small molecule at a reactor's pressure can be far slower, and a surface far faster. The rates aren't checked against measurements, and an error of 10 kJ/mol changes one 8-fold at 300 °C. The methods share their entropies, whose error can be tenfold too, and isn't in the spread.", "200 °C": "In every method it's at the cap that kT/h sets, 10^13.0 per s, so the energies don't limit it.", "300 °C": "In every method it's at the cap that kT/h sets, 10^13.1 per s, so the energies don't limit it.", "400 °C": "In every method it's at the cap that kT/h sets, 10^13.1 per s, so the energies don't limit it."}, "species": [{"species": "[BMeCl2]2", "name": "dichloro(methyl)borane dimer", "formula": "C2H6B2Cl4", "spin": "singlet", "starts_relaxed": {"by the learned potential": 64, "by DFT, until clearly higher": 6}, "in_PBE0-D3(BJ)": {"bonds_to_the_centre": [{"ligand": "Me", "count": 2, "distances_Å": {"B–C": 1.548}, "bond_order": 1.05, "relaxed_force_constant_N_per_m": 399, "ligand's_intrinsic_charge_e": -0.09}, {"ligand": "Cl", "count": 4, "distances_Å": {"B–Cl": 1.749}, "bond_order": 1.22, "relaxed_force_constant_N_per_m": 340, "ligand's_intrinsic_charge_e": -0.07}], "angles_degrees": {"C–B–Cl": [121, 122], "Cl–B–Cl": [117]}, "distance_between_the_centres_Å": 3.753, "bond_order_between_the_centres": 0.0, "centre's_charge_e": {"intrinsic": 0.24, "Bader": 2.04}, "dipole_moment_D": 0.67, "highest_filled_level_eV": -8.94, "orbital_gap_eV": 7.56, "zero_point_energy_kJ_per_mol": 227.3, "entropy_at_298_K_J_per_mol_K": 478, "strongest_harmonic_infrared_bands_[cm⁻¹,km/mol]": [[787, 162], [838, 50], [1036, 478], [1119, 163], [1336, 173]], "atoms_Å": "B 0.000 0.000 0.000; C 0.646 1.261 0.626; H -0.091 1.953 1.031; H 1.293 1.779 -0.083; H 1.286 0.935 1.455; Cl -1.614 -0.523 0.422; Cl 0.905 -1.006 -1.123; B 0.368 1.466 -3.435; C 0.297 0.338 -4.493; H 1.261 -0.141 -4.659; H -0.453 -0.412 -4.239; H -0.013 0.786 -5.445; Cl -1.072 2.005 -2.587; Cl 1.865 2.306 -3.085"}}, {"species": "BMeCl2", "name": "dichloro(methyl)borane", "formula": "CH3BCl2", "spin": "singlet", "starts_relaxed": {"by the learned potential": 24, "by DFT, until clearly higher": 3}, "in_PBE0-D3(BJ)": {"bonds_to_the_centre": [{"ligand": "Me", "count": 1, "distances_Å": {"B–C": 1.551}, "bond_order": 1.04, "relaxed_force_constant_N_per_m": 396, "ligand's_intrinsic_charge_e": -0.1}, {"ligand": "Cl", "count": 2, "distances_Å": {"B–Cl": 1.751}, "bond_order": 1.21, "relaxed_force_constant_N_per_m": 335, "ligand's_intrinsic_charge_e": -0.08}], "angles_degrees": {"C–B–Cl": [121], "Cl–B–Cl": [118]}, "centre's_charge_e": {"intrinsic": 0.25, "Bader": 2.04}, "dipole_moment_D": 1.44, "highest_filled_level_eV": -8.96, "orbital_gap_eV": 7.67, "zero_point_energy_kJ_per_mol": 112.8, "entropy_at_298_K_J_per_mol_K": 309, "strongest_harmonic_infrared_bands_[cm⁻¹,km/mol]": [[791, 90], [838, 14], [1038, 298], [1112, 108], [1335, 84]], "atoms_Å": "B 0.000 0.000 0.000; C -0.814 0.497 1.223; H -0.645 -0.111 2.112; H -1.878 0.406 0.973; H -0.631 1.548 1.446; Cl 0.448 1.092 -1.294; Cl 0.460 -1.682 -0.163"}}], "notes_on_the_results": {"remarks": ["The lowest dimer found is a loose pair, with no bonded bridge."]}, "run_times": ["search over shapes, conformers and spins, with the learned potential OrbMol-v2, 2 runs (7 to 14 atoms): 25 to 181 s each on 4 vCPUs (AMD EPYC).", "PBE0-D3(BJ) relaxations and vibrations, in the DFT code (14 atoms): 394 s on 8 vCPUs (AMD EPYC).", "single points in four functionals, with PBE0's charges and bond orders, in the DFT code (14 atoms): 79 s on 8 vCPUs (AMD EPYC).", "PBE0-D3(BJ) relaxations and vibrations, in the DFT code (7 atoms): 136 s on 4 vCPUs (AMD EPYC).", "single points in four functionals, with PBE0's charges and bond orders, in the DFT code (7 atoms): 46 s on 4 vCPUs (AMD EPYC).", "CCSD(T) in a triple-zeta basis, and MP2 in a quadruple-zeta one, in the DFT code (14 atoms): 245 s on 16 vCPUs (AMD EPYC).", "CCSD(T) in a triple-zeta basis, and MP2 in a quadruple-zeta one, in the DFT code (7 atoms): 20 s on 8 vCPUs (AMD EPYC)."]}